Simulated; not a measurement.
{"material": "amorphous SiO₂/largely crystalline HfO₂ with an oxide layer of 75% Ti and 25% Ga", "family": "dipole layers between amorphous silica and largely crystalline hafnia", "design": {"dopant": "Ga", "codopant": "Ti", "share": 75}, "added_cations_1e14_per_cm2": {"Ga": 1.81, "Ti": 5.44}, "method": "Learned potentials made this structure. NEP89 quenched the two films, and PET-MAD relaxed them, and then, with every mass set to 25 u, melted the middle of the stack at 5000 K, held it at 3200 K for 4.5 ps, cooled it to 1400 K in 9 ps and then to 100 K, and relaxed it. r²SCAN at 500 eV (PAW, Γ point, dipole correction) then relaxed it for up to 12 steps, towards 0.12 eV/Å. Atoms tagged 0 stayed where the potentials put them, and those tagged 2 moved as one body. The undoped stacks' and crystalline oxides' values were calculated beforehand in the DFT code, with the same PAW files. A threshold shift is the vacuum step of a blank, which is the same stack with a layer of HfO₂, less this stack's.", "check_against_measurements": "This method missed its check: for six elements, differences between mean shifts were 0.32 V off, where 0.25 was allowed and predicting no change gives 0.44. That supports a large change's direction, and not its size. The other quantities are unchecked. No measured shift was compared for Ga. Measured with Ti alone, in other stacks: about +0.25 V for 1 nm of its oxide (Maeng et al., Applied Physics Letters 96, 082905, 2010).", "limits": "There is no silicon channel, gate metal or fixed charge, and the layer was put at the interface by hand. The potentials have no explicit long-range electrostatics. PET-MAD's energies favour large dipoles more than r²SCAN's do, so it probably exaggerates differences between layers. The slab's free faces can set its gap. The melt's height is fixed by an assumed volume for each oxide, which the added thickness mostly repeats.", "note": "This is one small glass. Its step scatters from glass to glass by 0.6 to 1.2 V, depending on the layer, so only the mean of many is a prediction. A state's shares are as the DFT code divides it among the atoms, and another division would give other shares.", "zero_of_the_shifts": "The blank only adds HfO₂ to HfO₂, which should shift nothing, yet its vacuum step lies 0.26 ± 0.05 V from that of the stack with no layer, for an unknown cause. So the zero of these shifts is unsure by about that much, and those from the blank were mostly more negative than the measured ones.", "threshold_shift_of_all_cells_V": {"mean": 0.003, "standard_error": 0.065, "cells": 126, "mean_from_the_stack_with_no_layer": 0.259}, "r2SCAN": {"vacuum_step_hafnia_less_silica_eV": -0.202, "slab_gap_eV": 2.444, "highest_filled_state_shares": {"O": 0.95, "Si": 0.0, "Hf": 0.05, "Ga": 0.0, "Ti": 0.0}, "lowest_empty_state_shares": {"O": 0.21, "Si": 0.0, "Hf": 0.02, "Ga": 0.0, "Ti": 0.76}, "threshold_shift_V": -1.074, "largest_force_left_eV_per_angstrom": 0.059, "dopants": {"Ga": {"effective_coordination_number": 3.86, "oxygen_bond_angstrom": 1.853, "share_of_its_oxygens_on_Si": 0.44, "share_of_its_oxygens_on_Hf": 0.56}, "Ti": {"effective_coordination_number": 4.41, "oxygen_bond_angstrom": 1.875, "share_of_its_oxygens_on_Si": 0.44, "share_of_its_oxygens_on_Hf": 0.56}}, "Si_O_Si_bridges": 39, "oxygens_on_one_Si": 18, "O_O_bonds": 0}, "structure_from_the_learned_potentials": {"cell_angstrom": [10.5, 10.5, 29.0], "elements": "O O O O O O Si O Si Si Si O O O O O Si Si Si O O O O O O Si Si Si O O O Si O O O O Si O O O O Si O O O O Si Si O O Si Si O O Si O O O O O Si Si Si Si O O O Si O O O Si O O Hf O O Hf Hf Hf O O O Hf O O O O Hf O O O Hf O O Hf O O O O Hf O Hf O O Hf O O O O O O Hf Hf Hf O Hf Hf O O O Hf Hf O Hf O O O Hf O Hf O O O O O O O O Hf Hf O O Hf O O O O Ga Ti O Ga Ti O O O O O Ti O O Ti O Ti Ti O O", "tags": "01000110010010111010110110011101111010000110111101110000110000011010101022221112112112212212212122211122122221112211111112221112121121212122221111111111111111111111111", "positions_angstrom": [[2.609, 7.785, 8.321], [4.042, 5.256, 12.905], [5.663, 5.964, 8.538], [4.306, 8.141, 6.372], [8.296, 1.01, 6.209], [5.633, 7.067, 14.086], [7.103, 1.5, 11.217], [8.242, 5.737, 7.532], [5.286, 4.387, 8.471], [0.281, 0.483, 15.018], [10.488, 8.053, 6.486], [6.395, 3.799, 7.462], [1.82, 2.547, 9.765], [2.153, 3.563, 5.752], [5.49, 4.111, 10.049], [0.176, 0.684, 10.988], [0.884, 5.697, 14.672], [8.825, 5.439, 6.046], [1.283, 8.045, 9.175], [3.838, 4.085, 7.809], [1.498, 9.596, 9.579], [5.608, 4.491, 14.897], [0.274, 1.742, 6.042], [7.373, 3.081, 11.092], [4.019, 1.597, 9.094], [6.728, 1.001, 6.539], [0.624, 3.317, 6.287], [1.508, 10.254, 11.046], [7.548, 5.88, 9.996], [8.267, 0.615, 10.464], [6.477, 1.127, 8.167], [5.273, 0.59, 9.099], [1.733, 0.521, 14.339], [5.778, 0.773, 10.636], [3.761, 2.929, 11.56], [6.797, 8.0, 7.556], [0.572, 3.479, 9.419], [1.538, 8.068, 5.968], [9.853, 0.628, 8.237], [2.889, 5.972, 6.297], [6.051, 10.086, 6.115], [0.333, 4.602, 12.056], [9.69, 2.698, 9.718], [4.785, 4.361, 5.392], [2.841, 0.613, 11.249], [1.13, 7.174, 10.505], [3.157, 1.972, 10.423], [9.666, 1.092, 9.777], [9.567, 6.902, 5.748], [0.605, 4.707, 10.465], [6.157, 8.601, 13.841], [5.438, 5.528, 13.65], [9.976, 4.324, 5.717], [4.895, 9.647, 8.437], [7.15, 6.618, 8.35], [6.222, 2.207, 5.555], [8.121, 3.255, 14.726], [1.316, 3.529, 12.748], [7.487, 4.775, 5.283], [0.604, 3.731, 7.841], [3.409, 4.463, 6.275], [5.507, 8.925, 7.118], [6.265, 3.812, 5.841], [6.84, 4.641, 10.861], [1.462, 9.192, 12.255], [0.049, 7.833, 8.138], [0.26, 1.672, 16.189], [2.859, 7.511, 6.737], [9.275, 2.133, 18.421], [9.984, 9.557, 6.137], [7.312, 1.005, 12.748], [9.77, 0.587, 6.63], [8.833, 3.608, 21.703], [1.84, 8.859, 21.71], [7.084, 10.272, 22.188], [3.584, 1.213, 23.717], [10.302, 4.575, 15.16], [3.681, 0.433, 14.867], [2.011, 3.516, 19.609], [5.335, 2.36, 23.291], [1.921, 6.9, 17.523], [3.863, 2.294, 19.482], [3.589, 8.904, 23.668], [0.017, 0.4, 18.203], [4.232, 4.374, 17.321], [1.837, 6.137, 21.9], [7.086, 6.463, 23.712], [1.748, 9.795, 17.919], [7.085, 5.022, 22.187], [1.836, 3.609, 21.706], [0.075, 9.637, 15.976], [5.339, 3.606, 21.704], [3.585, 10.272, 22.191], [10.147, 7.186, 19.711], [8.835, 8.856, 21.706], [8.555, 9.655, 12.603], [0.087, 6.463, 23.714], [5.334, 0.885, 21.902], [7.086, 1.214, 23.713], [6.052, 2.751, 17.498], [0.008, 6.054, 18.222], [3.612, 4.761, 20.017], [8.835, 2.36, 23.288], [3.587, 3.654, 23.662], [1.419, 4.416, 17.87], [1.838, 7.608, 23.292], [1.836, 0.886, 21.902], [0.085, 1.214, 23.715], [3.588, 6.461, 23.713], [6.97, 7.714, 19.272], [9.399, 7.431, 17.178], [0.077, 4.5, 20.004], [0.086, 10.273, 22.191], [3.586, 5.022, 22.186], [8.776, 8.607, 19.57], [5.804, 1.546, 15.046], [7.18, 0.987, 18.242], [5.335, 3.694, 19.395], [9.036, 4.616, 17.794], [1.51, 1.679, 18.907], [8.307, 6.347, 14.795], [5.336, 7.609, 23.288], [1.836, 2.359, 23.29], [0.085, 8.905, 23.666], [5.587, 9.042, 19.637], [3.728, 9.912, 20.019], [7.012, 4.832, 19.985], [8.836, 0.884, 21.9], [3.307, 0.625, 18.486], [5.334, 8.857, 21.703], [9.394, 3.139, 16.424], [7.13, 10.188, 20.088], [5.336, 6.134, 21.898], [8.086, 1.425, 16.372], [7.083, 8.905, 23.663], [3.076, 9.119, 15.786], [7.086, 3.656, 23.664], [7.493, 9.037, 14.785], [0.083, 3.656, 23.661], [0.086, 5.024, 22.188], [8.836, 7.609, 23.291], [8.837, 6.136, 21.9], [9.706, 8.321, 13.587], [8.629, 3.664, 19.641], [6.858, 8.701, 12.371], [6.657, 5.123, 12.509], [3.644, 2.597, 14.412], [10.294, 10.129, 19.997], [2.728, 5.304, 16.898], [1.642, 8.521, 16.517], [9.51, 8.672, 11.146], [8.36, 4.838, 13.804], [3.129, 3.672, 13.091], [0.733, 5.976, 12.984], [3.726, 1.424, 16.635], [7.005, 2.331, 19.732], [9.263, 4.486, 12.299], [5.445, 10.397, 18.108], [7.517, 1.486, 14.642], [9.451, 0.584, 14.059], [2.37, 5.189, 15.074], [4.931, 3.102, 16.051], [4.97, 9.668, 14.01], [9.058, 7.843, 15.378], [0.303, 7.827, 12.042], [0.605, 7.159, 15.291], [8.644, 10.0, 18.039]]}, "structure_after_r2SCAN": {"cell_angstrom": [10.5, 10.5, 29.0], "elements": "O O O O O O Si O Si Si Si O O O O O Si Si Si O O O O O O Si Si Si O O O Si O O O O Si O O O O Si O O O O Si Si O O Si Si O O Si O O O O O Si Si Si Si O O O Si O O O Si O O Hf O O Hf Hf Hf O O O Hf O O O O Hf O O O Hf O O Hf O O O O Hf O Hf O O Hf O O O O O O Hf Hf Hf O Hf Hf O O O Hf Hf O Hf O O O Hf O Hf O O O O O O O O Hf Hf O O Hf O O O O Ga Ti O Ga Ti O O O O O Ti O O Ti O Ti Ti O O", "tags": "01000110010010111010110110011101111010000110111101110000110000011010101022221112112112212212212122211122122221112211111112221112121121212122221111111111111111111111111", "positions_angstrom": [[2.609, 7.785, 8.321], [3.926, 5.351, 12.755], [5.663, 5.964, 8.538], [4.306, 8.141, 6.372], [8.296, 1.01, 6.209], [5.493, 7.136, 13.979], [7.041, 1.562, 11.157], [8.242, 5.737, 7.532], [5.286, 4.387, 8.471], [0.122, 0.546, 14.828], [10.488, 8.053, 6.486], [6.395, 3.799, 7.462], [1.737, 2.499, 9.728], [2.153, 3.563, 5.752], [5.508, 4.112, 10.038], [0.136, 0.701, 10.968], [0.752, 5.763, 14.554], [8.825, 5.439, 6.046], [1.282, 8.065, 9.168], [3.838, 4.085, 7.809], [1.497, 9.618, 9.566], [5.413, 4.554, 14.778], [0.274, 1.742, 6.042], [7.382, 3.127, 11.09], [3.947, 1.575, 9.019], [6.728, 1.001, 6.539], [0.624, 3.317, 6.287], [1.474, 10.283, 11.033], [7.549, 5.933, 9.972], [8.216, 0.65, 10.437], [6.477, 1.127, 8.167], [5.233, 0.608, 9.06], [1.567, 0.613, 14.14], [5.711, 0.846, 10.585], [3.683, 3.008, 11.428], [6.797, 8.0, 7.556], [0.526, 3.478, 9.402], [1.538, 8.068, 5.968], [9.853, 0.628, 8.237], [2.889, 5.972, 6.297], [6.051, 10.086, 6.115], [0.239, 4.697, 11.946], [9.632, 2.718, 9.697], [4.785, 4.361, 5.392], [2.814, 0.641, 11.237], [1.104, 7.196, 10.489], [3.104, 1.976, 10.359], [9.63, 1.11, 9.763], [9.567, 6.902, 5.748], [0.558, 4.761, 10.362], [6.015, 8.66, 13.705], [5.313, 5.598, 13.536], [9.976, 4.324, 5.717], [4.895, 9.647, 8.437], [7.15, 6.618, 8.35], [6.222, 2.207, 5.555], [7.98, 3.333, 14.569], [1.183, 3.585, 12.625], [7.487, 4.775, 5.283], [0.604, 3.731, 7.841], [3.409, 4.463, 6.275], [5.507, 8.925, 7.118], [6.265, 3.812, 5.841], [6.845, 4.691, 10.845], [1.4, 9.212, 12.23], [0.049, 7.833, 8.138], [0.083, 1.722, 16.001], [2.859, 7.511, 6.737], [9.067, 2.212, 18.232], [9.984, 9.557, 6.137], [7.158, 1.006, 12.661], [9.77, 0.587, 6.63], [8.516, 3.636, 21.454], [1.523, 8.887, 21.461], [6.766, 10.301, 21.94], [3.266, 1.241, 23.468], [10.115, 4.651, 14.93], [3.51, 0.492, 14.672], [1.715, 3.536, 19.39], [5.018, 2.388, 23.042], [1.746, 6.957, 17.423], [3.575, 2.335, 19.262], [3.271, 8.932, 23.42], [-0.259, 0.444, 18.003], [4.017, 4.414, 17.185], [1.519, 6.165, 21.652], [6.769, 6.492, 23.464], [1.485, 9.831, 17.749], [6.768, 5.051, 21.938], [1.518, 3.637, 21.457], [-0.103, 9.682, 15.756], [5.021, 3.634, 21.455], [3.267, 10.3, 21.943], [9.848, 7.207, 19.564], [8.518, 8.885, 21.458], [8.432, 9.702, 12.466], [-0.231, 6.492, 23.466], [5.016, 0.914, 21.654], [6.768, 1.242, 23.464], [5.812, 2.773, 17.297], [-0.22, 6.122, 18.072], [3.295, 4.806, 19.762], [8.517, 2.389, 23.039], [3.269, 3.683, 23.414], [1.129, 4.424, 17.618], [1.52, 7.636, 23.044], [1.518, 0.915, 21.653], [-0.233, 1.243, 23.466], [3.27, 6.49, 23.464], [6.683, 7.751, 18.995], [9.22, 7.57, 17.074], [-0.203, 4.556, 19.768], [-0.232, 10.302, 21.942], [3.268, 5.051, 21.938], [8.479, 8.63, 19.32], [5.616, 1.62, 14.88], [6.895, 1.006, 18.041], [5.039, 3.74, 19.176], [8.797, 4.708, 17.571], [1.244, 1.71, 18.68], [8.137, 6.451, 14.713], [5.019, 7.637, 23.04], [1.518, 2.388, 23.042], [-0.233, 8.933, 23.417], [5.28, 9.044, 19.389], [3.44, 9.96, 19.777], [6.7, 4.878, 19.73], [8.518, 0.912, 21.652], [3.045, 0.676, 18.266], [5.016, 8.886, 21.455], [9.24, 3.198, 16.28], [6.824, 10.201, 19.836], [5.019, 6.163, 21.649], [7.913, 1.506, 16.21], [6.765, 8.934, 23.414], [2.874, 9.209, 15.632], [6.768, 3.685, 23.416], [7.33, 9.108, 14.666], [-0.235, 3.684, 23.413], [-0.232, 5.052, 21.939], [8.519, 7.637, 23.043], [8.519, 6.164, 21.652], [9.554, 8.355, 13.464], [8.332, 3.731, 19.406], [6.743, 8.733, 12.246], [6.571, 5.19, 12.447], [3.483, 2.65, 14.22], [9.995, 10.152, 19.762], [2.516, 5.354, 16.804], [1.452, 8.574, 16.38], [9.46, 8.736, 11.025], [8.334, 4.942, 13.743], [3.008, 3.769, 12.935], [0.676, 6.044, 12.879], [3.498, 1.495, 16.422], [6.747, 2.367, 19.508], [9.156, 4.698, 12.153], [5.165, 10.426, 17.868], [7.335, 1.582, 14.502], [9.3, 0.64, 13.874], [2.222, 5.246, 14.964], [4.704, 3.153, 15.884], [4.817, 9.716, 13.848], [8.876, 7.957, 15.268], [0.206, 7.884, 11.972], [0.428, 7.195, 15.201], [8.369, 10.056, 17.795]]}, "run_times": ["melt and quench of 2 cells with the learned potential PET-MAD, 64 runs (167 atoms): 2,525 to 5,817 s each on 4 vCPUs (AMD EPYC, Intel Xeon).", "r²SCAN relaxation, 128 runs (167 atoms): 104 to 1,191 s each on 16 vCPUs (AMD EPYC, Intel Xeon).", "HSE06 single point, 4 runs (167 atoms): 773 to 1,158 s each on 16 vCPUs (Intel Xeon)."]}